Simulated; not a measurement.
{"formula": "SrPo(BO3)2", "space_group": "R-3", "property": "refractive index and optical absorption", "method": {"name": "r²SCAN by independent particles, moved to HSE06's gap, without excitons, local fields, phonons or spin–orbit coupling", "program": "dft", "known_error": "In our tests on 54 crystals with direct gaps over 1.2 eV, it missed the refractive index measured below the gap by 3% on average, while Abbe numbers were about a quarter too high, and absorption near the edge was often only half the measured."}, "notes": ["Local fields, which are strong in a molecule or a molecular ion, would lower the index most along its bonds, and can halve the birefringence. If p, d or f levels of Po form a band edge, spin–orbit coupling mixes them, which can shrink the spread between polarisations.", "The onsets share the error of HSE06's gap. We have no test against measurement on compounds of Po or At, and in our tests on 56 of Tl, Pb or Bi, HSE06 without spin–orbit coupling missed the measured gap by 0.5 eV on average, and was usually too wide.", "Coordinates of k are in the reciprocal axes of the conventional cell.", "The remaining notes are on the crystal's structure and ground state.", "Nearly all the compounds of Po from which the hull is built are copies of like elements' compounds, so a missing competing phase is likelier than usual.", "Without spin–orbit coupling, the gap in r²SCAN of a compound of Pb, Bi or Po can be far wider than the real one, as it is in PbTe and Bi₂Te₃.", "With spin–orbit coupling a gap in r²SCAN is usually too narrow, so it needn't be nearer the real one than the gap without."], "caution": "Some of these results are doubtful; see the notes after them.", "structure": {"cell": {"a": 5.104, "c": 17.546}, "sites": [["Sr", "3a", 0, 0, 0], ["B", "6c", 0, 0, 0.2411], ["Po", "3b", 0, 0, 0.5], ["O", "18f", 0.0246, 0.2815, 0.2429]], "relaxed_in": "r²SCAN", "starting_structure": "a guess, made by putting other elements into another crystal's structure, with its cell estimated from like compounds, by learned potentials and a fit to DFT's volumes"}, "values": {"refractive_index_at_long_wavelengths": 1.91, "electronic_permittivity": 3.65, "refractive_index_at_589_nm": 1.96, "refractive_index_at_589_nm_by_polarisation": {"across c": 1.99, "along c": 1.88}, "birefringence_at_long_wavelengths": 0.097, "birefringence_at_589_nm": 0.111, "abbe_number": 28, "onset_of_direct_absorption_at_1_per_μm_eV": 4.9, "onset_above_band_gap_eV": 0.03, "onset_of_direct_absorption_at_10_per_μm_eV": 5.04, "direct_absorption_at_589_nm_per_μm": 0, "efficiency_of_an_ideal_solar_cell_0.5_μm_thick_by_direct_absorption_percent": 0.0}, "ground_state": {"method": "r²SCAN", "program": "dft", "energy_above_hull_meV_per_atom": 20, "magnetic_order": "none"}, "notes_on_the_results": {"notes": ["Every transition is moved up by 0.79 eV, which makes the least direct gap 4.90 eV, as in HSE06. The band gap in HSE06 is 4.87 eV, and without phonons nothing is absorbed between the two.", "The transition across r²SCAN's least direct gap, at the zone-boundary point k = (0.5, 0, 0.5), is allowed: its Kane energy 2|p|²/m is 1.17 eV, as a mean over polarisations (1.7 across c and 0.01 along c).", "Some polarisation reaches 1 per μm at 4.90 eV, and at 5.19 eV all of them do, a spread of 0.29 eV. By axis, it is first reached at 4.90 eV across c and 5.19 eV along c.", "Up to 12 eV, the mean ε₂, smoothed by 0.1 eV, has 5 peaks, of which the lowest in energy and the most prominent are 3.8 at 5.4 eV, 3.9 at 5.9 eV, 6.4 at 7.4 eV and 3.3 at 10.8 eV.", "Spin–orbit coupling, which is left out, narrows the least direct gap by 1.03 eV, and may move the onsets by as much."]}, "run_times": {"this_property": ["HSE06 single point with band energies (10 atoms, 50 k-points, bands at 3 k-points): 16 s on 16 vCPUs (Intel Xeon).", "r²SCAN single point with independent-particle optics, 2 runs (10 atoms, 196 k-points): 14 s (1 k-point for the optics, 23 empty bands) and 2.9 min (35 empty bands, k·p interpolation between the k-points) on 4 vCPUs (Intel Xeon).", "Together these used 17 vCPU-minutes."]}}